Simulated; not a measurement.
{"formula": "Y3InO6", "space_group": "R-3", "property": "point defect", "of": {"defect": "interstitial O"}, "method": {"name": "r²SCAN supercell at one k-point, searched from several starting structures in PBEsol, relaxed in VASP, given its energies by single points in our DFT code, corrected for its size, and set against HSE06's band edges", "program": "VASP 6.6.1 for the supercells' structures, with our DFT code for their energies, our DFT code for the band edges and the permittivity, and pydefect 0.10.1 for the correction", "known_error": "This sort of defect wasn't checked systematically, but donors' levels deeper than 0.1 eV were 0.4 eV from measured ones on average, and anion vacancies' 0.6 eV; formation energies were 0.5 eV off for Schottky and Frenkel pairs, nearly all in halides, and a like calculation of neutral oxygen vacancies was 0.8 eV off. All those tests but the oxygen vacancies' had VASP's energies for the supercells, and not our DFT code's. The cells weren't relaxed again in our DFT code, which would usually change the energies only slightly. A capture's relaxation and emission peak are more sensitive to that."}, "notes": ["Charges from +2 to −2 were calculated, in a supercell of 60 atoms whose images lie 9.5 Å apart. There, at one mean-value k-point, away from Γ, VASP relaxed 20 defect structures with PBEsol, and then, with r²SCAN, the best at each charge that the defect held. A relaxation stops, often at its first step in the second functional, once it is predicted to gain under 4 meV more in the first or 8 meV in the second, and that gain is counted. One that runs out of steps may have up to 50 meV left. The size correction (after Kumagai and Oba) uses a static permittivity of 10.5 to 12.1 by axis.", "The remaining notes are on the crystal's structure and ground state.", "The gap in r²SCAN is typically 20 to 30% too narrow, by our tests."], "caution": "Some of these results are doubtful; see the notes after them.", "values": {"host_band_gap_eV": 5.2, "stable_charges": [2, 1, 0, -2], "transition_levels": [{"charges": "+2/+1", "above_valence_band_eV": 0.09, "below_conduction_band_eV": 5.11}, {"charges": "+1/0", "above_valence_band_eV": 0.77, "below_conduction_band_eV": 4.43}, {"charges": "0/-2", "above_valence_band_eV": 2.4, "below_conduction_band_eV": 2.8}], "formation_energy_with_fermi_level_at_valence_band_top_eV": {"+2": 1.05, "+1": 1.14, "0": 1.91, "-1": 4.62, "-2": 6.7}, "formation_energy_with_fermi_level_in_mid_gap_eV": 1.5, "growth_for_these_energies": {"favours_the_defect": "most", "chemical_potentials_from_elements_at_0_K_eV": {"O": -1.1}, "in_equilibrium_with": ["the phases into which the crystal would decompose, in its place", "O₂ gas at 1000 K and 1 bar"]}, "opposite_growth": {"chemical_potentials_from_elements_at_0_K_eV": {"O": -3.07}, "in_equilibrium_with": ["the phases into which the crystal would decompose, in its place", "solid In₂O₃ from the Materials Project", "solid InO from Alexandria"], "adds_to_formation_energy_eV": 1.97}, "unpaired_electrons": {"+2": 0, "+1": 1, "0": 0, "-2": 0}, "capture_of_a_carrier": {"charge_before": -1, "captures": "hole", "zero_phonon_line_eV": 2.71, "relaxation_energy_eV": null, "mean_phonon_energy_meV": null, "huang_rhys_factor": null, "classical_barrier_to_nonradiative_capture_eV": null, "emission_peak_if_radiative_eV": null, "emission_width_at_300_K_eV": null}}, "structure": {"cell": {"a": 9.52, "c": 11.063}, "sites": [["Y", "18f", 0.0407, 0.2665, 0.2065], ["In", "3a", 0, 0, 0], ["In", "3b", 0, 0, 0.5], ["O", "18f", 0.0267, 0.2136, 0.4028], ["O", "18f", 0.028, 0.1872, 0.8752]], "relaxed_in": "r²SCAN", "starting_structure": "a calculated one from the Alexandria database"}, "ground_state": {"method": "r²SCAN", "program": "our DFT code", "energy_above_hull_meV_per_atom": 9, "magnetic_order": "none"}, "notes_on_the_results": {"notes": ["Aligned by the mean electrostatic potential, HSE06's valence-band top lies 0.73 eV below r²SCAN's, and its conduction-band bottom 0.24 eV above r²SCAN's, whose gap is 4.23 eV with the supercell's settings. Unless it is said below, a deep level stays put while those edges move, so its depth changes by that edge's shift.", "The formation energies and levels are from single points in our DFT code with r²SCAN, at the same k-point, on the structures that VASP relaxed: the perfect cell's and the defect's at charges of +2, +1, 0, −1 and −2. The elements' energies are our DFT code's too, as the chemical potentials are. The structures, the spins, the orbitals that decide which states count and the relaxation that follows a capture are VASP's. So are r²SCAN's own gap and band edges above, and the energy by which the perfect crystal traps a carrier, which therefore compares only roughly with the energies here.", "The level (0/−2) takes more than one electron at once (negative U), and there the charge −1 lies 0.31 eV higher.", "At a charge of −2, it has 1 In at 2.20 Å, 3 Y at 2.26 Å and 4 O at 2.60 to 2.69 Å. At a charge of 0, it has 1 O at 1.48 Å. At a charge of +1, with one unpaired electron and 61% of the atoms' spin on two O, it has 1 O at 1.41 Å. At a charge of +2, it has 2 O at 1.49 Å.", "These energies put the crystal 9 meV per atom above its competing phases of other formulas, which is within the functional's error, so it is taken as level with them, which narrows the chemical potentials' range or fixes them. From its element at 0 K, whatever else that would form, it costs 1.10 eV less.", "At a charge of −1 the defect can capture a hole from the valence-band top, which frees 2.71 eV. The energy that the atoms then give to phonons is uncertain, since before they move the captured carrier may lie partly in a band, so it isn't given, and nor is what follows from it. Any error in HSE06's gap passes into these energies. This capture is at the level (0/−1), 2.71 eV above the valence-band top and 2.50 eV below the conduction-band bottom. That isn't among the levels above, since the state at a charge of −1 misses being stable by 0.31 eV where it comes nearest. In that state, with one unpaired electron and 63% of the atoms' spin on one O, it has 3 Y at 2.32 Å, 1 In at 2.54 Å and 6 O at 2.54 to 2.58 Å. The hole is taken from its band's edge, though by this method it first traps itself in this crystal, by 0.44 eV, which would lower the zero-phonon line by as much.", "That near the valence-band top, and at so high a charge, (+2/+1) may not lie in the gap at all, given the error of the correction for the cell's size.", "O₂ is taken as no richer than at 1000 K and 1 bar, and all else is at 0 K. With the Fermi level less than 1.85 eV below the conduction-band bottom its energy is below zero, so it would form until it had pushed the Fermi level back.", "The level (+2/+1) lies inside r²SCAN's own valence band, and would leave the gap if it moved with that edge to HSE06's. By this method, the last hole at a charge of +2 is bound hardly more deeply, if at all, than one that traps itself in the perfect crystal, which gains 0.44 eV with its self-interaction avoided. So it may belong or pass to the host, and that charge may not be stable. Each charge's spin was chosen at a k-point that splits degenerate levels, and in PBEsol unless another came close there, so a higher one may be the true one. Only its likeliest places were calculated, so a lower one may have been missed. Only the nearest neighbours are listed, so longer bonds may be left out. HSE06 often makes so wide a gap too narrow, by a few tenths of an eV or, in the widest, by over 2 eV, so levels may lie further from one edge or both than is given, and one just inside the true gap may be missed. The edges' error also passes into the formation energies of charged states, and of those with a shallow or localised carrier.", "The remaining notes are on the crystal's structure and ground state.", "Learned potentials relaxed some other structures of this formula and put them higher, and DFT didn't calculate them, so one may still be lower."]}, "run_times": {"this_property": ["Our DFT code, r²SCAN single point, 7 runs: from 5 s (20 atoms, 32 k-points) to 86 s (61 atoms, 1 k-point, spin-polarised, charged cell) on 4 vCPUs, summing to 4.5 min.", "Our DFT code, HSE06 single point with band energies (20 atoms, 3×3×3 k-mesh, bands at 2 k-points): 82 s on 16 vCPUs (AMD EPYC).", "Our DFT code, r²SCAN single point with band energies (20 atoms, 81 k-points, bands at 4 k-points): 15 s on 4 vCPUs (Intel Xeon Platinum 8259CL).", "Our DFT code, r²SCAN DFPT Γ-point phonons, permittivity and Born charges with their ground state (20 atoms, 32 k-points, further k-points of its own for the field's response): 24 s on 16 vCPUs (AMD EPYC).", "pydefect, finite-size charge corrections, 18 runs: 2 s each on 4 vCPUs, summing to 36 s.", "Its runs, timed or not, include those on the perfect crystal, and any on an element, but not those behind its hull of competing phases."]}}